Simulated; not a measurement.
{"formula": "Ni20Ga3B6", "space_group": "Fm-3m", "property": "relaxed structure and formation energy", "method": {"name": "r²SCAN", "program": "dft", "known_error": "On alloys and other crystals with few anions or none in our tests, it missed measured formation enthalpies by 0.05 eV per atom and volumes by 1.5% on average. Its competing phases and elements may have used one too. Put on one zero, their energies agreed within 0.13 meV per atom in nine of ten, but about one magnetic run in fifty ended in another state."}, "notes": ["A learned potential took the relaxation's first steps, and DFT finished it. No distortion of lower symmetry was looked for, except any that an order of spins or orbitals brings, so the crystal may be unstable against one.", "The hull is built from a list of measured and predicted phases of these elements, in the same method. Most of those were relaxed by a learned potential and then loosely by DFT, which in a few left the potential's cell as it was.", "In our tests the cohesive energies of 22 transition metals missed by 0.4 eV per atom on average, and a compound carries its elements' errors in proportion.", "The states at the Fermi level are averaged over about 0.1 eV.", "A label such as Ni1 counts that element's sites, in the structure's order.", "Our list of phases has no other structure of this formula, so none was compared."], "structure": {"cell": {"a": 10.4}, "sites": [["Ni", "32f", 0.3822, 0.3822, 0.3822], ["Ni", "48h", 0, 0.1688, 0.1688], ["Ga", "4a", 0, 0, 0], ["Ga", "8c", 0.25, 0.25, 0.25], ["B", "24e", 0.2761, 0, 0]], "relaxed_in": "r²SCAN", "before_relaxation": {"source": "a calculated one from the Materials Project", "space_group": "Fm-3m", "cell": {"a": 10.402}, "sites": [["Ni", "32f", 0.3822, 0.3822, 0.3822], ["Ni", "48h", 0, 0.1688, 0.1688], ["Ga", "4a", 0, 0, 0], ["Ga", "8c", 0.25, 0.25, 0.25], ["B", "24e", 0.276, 0, 0]]}}, "values": {"formation_energy_eV_per_atom": -0.319, "energy_above_hull_meV_per_atom": 0, "cohesive_energy_eV_per_atom": 5.1, "band_gap_eV": 0.0, "states_at_fermi_level_per_eV_per_atom": 0.44, "unenhanced_sommerfeld_coefficient_mJ_per_K2_per_mol_of_atoms": 1.03, "density_g_per_cm3": 8.55, "volume_Å3_per_atom": 9.7, "magnetic_order": "none", "dimensions_of_bonding": 3, "is_polar": false, "nearest_neighbours_Å": {"Ni–B": 2.05, "Ni–Ga": 2.38}, "neighbours": {"Ni1": "3 B at 2.05 Å, 1 Ga at 2.38 Å and 9 Ni (3 at 2.45 and 6 at 2.59 Å)", "Ni2": "2 B at 2.08 Å (155° apart), 9 Ni (1 at 2.39, 4 at 2.48 and 4 at 2.59 Å) and 3 Ga (1 at 2.48 and 2 at 2.86 Å)", "Ga1": "12 Ni at 2.48 Å [cuboctahedron]", "Ga2": "16 Ni (4 at 2.38 and 12 at 2.86 Å)", "B": "8 Ni (4 at 2.05 and 4 at 2.08 Å) [BNi₈ square antiprism]"}, "lowest_mixture_of_other_formulas": [{"formula": "Ni21Ga2B6", "space_group": "Fm-3m", "share_of_atoms": 0.709, "formation_energy_eV_per_atom": -0.289, "structure_is_from": "the Materials Project"}, {"formula": "Ni27Ga3B14", "space_group": "P2_1/m", "share_of_atoms": 0.189, "formation_energy_eV_per_atom": -0.314}, {"formula": "Ni13Ga9", "space_group": "C2/m", "share_of_atoms": 0.102, "formation_energy_eV_per_atom": -0.376, "structure_is_from": "the Materials Project"}], "energy_above_that_mixture_meV_per_atom": -17}, "notes_on_the_results": {"notes": ["The formation energy is relative to ferromagnetic fcc Ni, α-Ga and α-rhombohedral B.", "The relaxed crystal is itself among the listed phases, one from the Materials Project, and the Materials Project or the COD lists a sample in its space group.", "No lower state came from starting with parallel spins."]}, "run_times": {"relaxation_and_ground_state": ["The learned potential PET-OMat, first guess at the structure, which DFT may not use (29 atoms): 9 s on 4 vCPUs (AMD EPYC).", "r²SCAN single point, 4 runs (29 atoms): from 14 s (5×5×5 k-mesh, light settings) to 32 s (5×5×5 k-mesh, spin-polarised, light settings) on 4 vCPUs (AMD EPYC), summing to 92 s.", "r²SCAN single point (29 atoms, 7×7×7 k-mesh): 12 s on 16 vCPUs (AMD EPYC).", "r²SCAN relaxation (29 atoms, 5×5×5 k-mesh, 5 steps): 13 s on 16 vCPUs (AMD EPYC).", "r²SCAN single point with band energies (29 atoms, 6×6×6 k-mesh, bands at 47 k-points): 15 s on 16 vCPUs (AMD EPYC).", "Together these used 17 vCPU-minutes."]}}